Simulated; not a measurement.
{"formula": "TlTmGeCl6", "space_group": "P312", "property": "band gap", "method": {"name": "HSE06, without phonons or spin–orbit coupling, but for the values that name the coupling", "program": "our DFT code", "known_error": "In our tests on ten halides of Tl or Pb, HSE06 without spin–orbit coupling missed the measured gap by 0.3 eV on average, either way."}, "notes": ["HSE06's band edges were sought on its k-mesh, at points where the ground state's bands lie at or near their edges, and where its own levels pointed to a narrower gap. So a place that symmetry doesn't fix is usually taken from those bands, and is only rough.", "Real 4f levels can lie within the gap, and absorb light below it.", "In our tests on five halides of Tl or Pb, HSE06's gap with the coupling was 0.4 to 1.0 eV narrower than the measured one.", "Coordinates of k are in the reciprocal axes of the conventional cell.", "The remaining notes are on the crystal's structure and ground state.", "Tm is calculated as trivalent, with its 4f electrons held in the core, so their moment and levels are left out. Its PAW file is pslibrary's, regenerated with an added f projector that was set by agreement with VASP.", "Tm's empty 4f level may really lie below the conduction band, and narrow the gap.", "The ground state's values with spin–orbit coupling are our DFT code's without it, plus the changes that VASP finds in r²SCAN, since our DFT code can't add it with our PAW files that hold 4f electrons in the core."], "caution": "The crystal's structure or ground state is in some doubt; see the notes after the results.", "structure": {"cell": {"a": 6.869, "c": 6.616}, "sites": [["Tl", "1a", 0, 0, 0], ["Tm", "1d", "1/3", "2/3", 0.5], ["Ge", "1f", "2/3", "1/3", 0.5], ["Cl", "6l", 0.0068, 0.3787, 0.2739]], "relaxed_in": "r²SCAN+rVV10", "starting_structure": "a calculated one from the Alexandria database"}, "values": {"band_gap_eV": 4.58, "gap_type": "indirect", "valence_top_at": "Γ", "conduction_bottom_at": "near k = (0.67, −0.33, 0.1)", "least_direct_gap_eV": 4.79, "least_direct_gap_at": "Γ", "band_gap_with_spin_orbit_eV": 4.4, "least_direct_gap_with_spin_orbit_eV": 4.63}, "ground_state": {"method": "r²SCAN+rVV10", "program": "our DFT code", "energy_above_hull_meV_per_atom": 37, "band_gap_eV": 3.99, "band_gap_with_spin_orbit_eV": 3.81, "magnetic_order_without_4f_moments": "none"}, "notes_on_the_results": {"notes": ["The gap with spin–orbit coupling is HSE06's, less the 0.18 eV that the coupling takes from the gap in VASP's r²SCAN on this structure. That is only an estimate, and may be too wide, since VASP's band edges weren't searched for. The least direct gap with it is estimated in the same way. The coupling can't be added in our DFT code, since our PAW files with 4f electrons in the core are only scalar-relativistic.", "The remaining notes are on the crystal's structure and ground state.", "The ground state's band edges weren't searched for again with spin–orbit coupling, so its gap with that may be too wide."]}, "run_times": {"this_property": ["Our DFT code, HSE06 single point with band energies (9 atoms, 3×3×3 k-mesh, bands at 5 k-points): 32 s on 16 vCPUs (AMD EPYC)."]}}